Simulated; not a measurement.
{"formula": "La12In3Bi", "space_group": "P4/mmm", "property": "relaxed structure and formation energy", "method": {"name": "r²SCAN", "program": "dft", "known_error": "On alloys and other crystals with few anions or none in our tests, it missed measured formation enthalpies by 0.05 eV per atom and volumes by 1.5% on average. Its competing phases and elements may have used any of our builds. Put on one zero, their energies agreed within 0.13 meV per atom in nine of ten, but about one magnetic run in fifty ended in another state."}, "notes": ["A learned potential took the relaxation's first steps, and DFT finished it. No distortion of lower symmetry was looked for, except any that an order of spins or orbitals brings, so the crystal may be unstable against one.", "The values with spin–orbit coupling rest on a further run, with no atom moved and the spins started along c. All the others leave it out.", "The hull is built from a list of measured and predicted phases of these elements, in the same method. Most of those were relaxed by a learned potential and then loosely by DFT, which in a few left the potential's cell as it was.", "Without spin–orbit coupling, which lowers free atoms of Tl, Pb, Bi and Po, the cohesive energy is too high.", "The states at the Fermi level are averaged over about 0.1 eV.", "A label such as La1 counts that element's sites, in the structure's order.", "Our list of phases has no other structure of this formula, so none was compared."], "caution": "Some of these results are doubtful; see the notes after them.", "values": {"formation_energy_eV_per_atom": -0.44, "energy_above_hull_meV_per_atom": 26, "cohesive_energy_eV_per_atom": 3.98, "band_gap_eV": 0.0, "states_at_fermi_level_per_eV_per_atom": 1.24, "unenhanced_sommerfeld_coefficient_mJ_per_K2_per_mol_of_atoms": 2.92, "density_g_per_cm3": 7.03, "volume_Å3_per_atom": 32.79, "magnetic_order": "ferromagnetic", "kind_of_order_is_decided_in_this_method": false, "net_moment_μB_per_formula_unit": 3.32, "formation_energy_with_spin_orbit_eV_per_atom": -0.435, "band_gap_with_spin_orbit_eV": 0.0, "dimensions_of_bonding": 3, "is_polar": false, "nearest_neighbours_Å": {"La–In": 3.58, "La–Bi": 3.59, "La–La": 3.59}, "neighbours": {"La1, La3 and La4": "4 In at 3.58 to 3.60 Å and 8 La at 3.59 to 3.60 Å [cuboctahedron]", "La2": "8 La at 3.59 Å and 4 Bi at 3.60 Å [cuboctahedron]", "La5": "8 La (4 at 3.59 and 4 at 3.60 Å), 2 Bi at 3.59 Å and 2 In at 3.59 Å [cuboctahedron]", "In1 and In2": "12 La at 3.58 to 3.60 Å [cuboctahedron]", "Bi": "12 La (8 at 3.59 and 4 at 3.60 Å) [cuboctahedron]"}, "lowest_mixture_of_other_formulas": [{"formula": "La3In", "space_group": "P6_3/mmc", "share_of_atoms": 0.75, "formation_energy_eV_per_atom": -0.392, "structure_is_by_analogy": true}, {"formula": "La2Bi", "space_group": "I4/mmm", "share_of_atoms": 0.188, "formation_energy_eV_per_atom": -0.917, "structure_is_from": "the Materials Project"}, {"formula": "La", "share_of_atoms": 0.062}], "energy_above_that_mixture_meV_per_atom": 26}, "structure": {"cell": {"a": 5.086, "c": 20.286}, "sites": [["La", "1a", 0, 0, 0], ["La", "1b", 0, 0, 0.5], ["La", "2g", 0, 0, 0.2503], ["La", "4i", 0, 0.5, 0.1255], ["La", "4i", 0, 0.5, 0.3749], ["In", "1c", 0.5, 0.5, 0], ["In", "2h", 0.5, 0.5, 0.2497], ["Bi", "1d", 0.5, 0.5, 0.5]], "relaxed_in": "r²SCAN", "before_relaxation": {"source": "a calculated one from the Alexandria database", "space_group": "P4/mmm", "cell": {"a": 5.077, "c": 20.208}, "sites": [["La", "1a", 0, 0, 0], ["La", "1b", 0, 0, 0.5], ["La", "2g", 0, 0, 0.2503], ["La", "4i", 0, 0.5, 0.1258], ["La", "4i", 0, 0.5, 0.3758], ["In", "1c", 0.5, 0.5, 0], ["In", "2h", 0.5, 0.5, 0.2498], ["Bi", "1d", 0.5, 0.5, 0.5]]}}, "notes_on_the_results": {"notes": ["The formation energy is relative to double hcp La, tetragonal In and rhombohedral Bi.", "The La₃In in the mixture lies 6 meV per atom below a measured form, which is in space group Pm-3m (COD 1538828).", "The relaxed crystal is itself among the listed phases, one from Alexandria.", "The magnetic order is undecided, since the lowest states are too close to rank with confidence. DFT often gives a metal weak moments that the real one lacks, so this one's may not be real.", "Its states at the Fermi level have no value with spin–orbit coupling, since the ground state and the further runs with it and without it don't all have the same net moment, which may or may not be the coupling's doing."]}, "run_times": {"relaxation_and_ground_state": ["The learned potential PET-MAD, first guess at the structure, which DFT may not use (16 atoms): 16 s on 4 vCPUs (AMD EPYC).", "r²SCAN single point, 10 runs (16 atoms): from 21 s (64 k-points, light settings) to 2.2 min (64 k-points, spin-polarised, light settings) on 4 vCPUs (AMD EPYC), summing to 12 min.", "r²SCAN single point, 7 runs: from 27 s (16 atoms, 400 k-points) to 85 s (16 atoms, 400 k-points, spin-polarised) on 16 vCPUs (AMD EPYC), summing to 5.2 min.", "r²SCAN relaxation, 2 runs (16 atoms, 72 k-points): 20 s (4 steps) and 42 s (spin-polarised, 5 steps) on 16 vCPUs (AMD EPYC).", "r²SCAN single point with band energies (16 atoms, 400 k-points, bands at 62 k-points, spin-polarised): 2.2 min on 16 vCPUs (AMD EPYC).", "r²SCAN single point with density of states, 2 runs (16 atoms, 36 k-points, 288-point k-mesh for the density of states, spin-polarised): 31 to 46 s each on 16 vCPUs (AMD EPYC).", "r²SCAN+SOC single point with density of states (16 atoms, 36 k-points, 288-point k-mesh for the density of states): 2.5 min on 16 vCPUs (AMD EPYC).", "Together these used 4.1 vCPU-hours."]}}